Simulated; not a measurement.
{"formula": "LiBa3Ru2O9", "space_group": "Cmcm", "property": "effective masses", "method": {"name": "r²SCAN without spin–orbit coupling or phonons, as the bare bands' conductivity masses, averaged over each edge's carriers at 300 K", "program": "The DFT code and BoltzTraP2 26.3.1"}, "notes": ["A carrier's mass is the harmonic mean over directions.", "The distance to the next band is the least at one k-point, among the states within 0.1 eV of the edge.", "The moments are held in their order, which a real crystal may have lost at 300 K. Another order, even of nearly the same energy, can halve or double a heavy mass.", "The remaining notes are on the crystal's structure and ground state.", "r²SCAN can choose the wrong magnetic order, or give one to a crystal that really has none."], "caution": "Some of these results are doubtful; see the notes after them.", "values": {"electron_mass_mₑ": 6.3, "electron_masses_by_direction_mₑ": {"along a": 2.4, "along c": 25, "along b": 43}, "electron_density_of_states_mass_mₑ": 7.5, "effective_density_of_conduction_states_at_300_K_per_cm3": 5.1e+20, "distance_to_the_next_conduction_band_of_its_spin_eV": 0.0, "hole_mass_mₑ": 4.8, "hole_masses_by_direction_mₑ": {"along c": 3.3, "along a": 3.7, "along b": 20}, "hole_density_of_states_mass_mₑ": 4.9, "effective_density_of_valence_states_at_300_K_per_cm3": 2.7e+20, "distance_to_the_next_valence_band_of_its_spin_eV": 0.0}, "structure": {"cell": {"a": 5.774, "b": 10.067, "c": 14.117}, "sites": [["Li", "4a", 0, 0, 0], ["Ba", "4c", 0, 0.0129, 0.25], ["Ba", "8f", 0, 0.325, 0.5905], ["Ru", "8f", 0, 0.3452, 0.1514], ["O", "4c", 0, 0.4952, 0.25], ["O", "8f", 0, 0.1854, 0.083], ["O", "8g", 0.2212, 0.2692, 0.25], ["O", "16h", 0.2418, 0.4207, 0.0856]], "relaxed_in": "r²SCAN", "starting_structure": "a measured one from the Crystallography Open Database"}, "ground_state": {"method": "r²SCAN", "program": "dft", "energy_above_hull_meV_per_atom": 0, "magnetic_order": "antiferromagnetic", "kind_of_order_is_decided_in_this_method": false}, "notes_on_the_results": {"notes": ["HSE06 puts a band edge in another valley, so the masses may differ from these.", "The gap of these bands, 0.17 eV, is well under HSE06's, 0.53, but HSE06 can overstate the gaps of such compounds, so either may be the nearer.", "The real crystal may be a metal, without these band edges.", "The magnetic cell is twice as large as the crystal's primitive cell. That folds the bands, so the next band can be the same one, brought from another wavevector.", "The remaining notes are on the crystal's structure and ground state.", "The crystal's relaxation began in space group P6_3/mmc with 30 atoms in the primitive cell, and didn't keep that symmetry.", "The magnetic order is undecided, since the states that were compared may fill their orbitals differently.", "Against the structure on which the magnetic orders were first compared, the lowest one's relaxation shifts atoms by up to 0.13 Å.", "Without a U, the gap in r²SCAN of a compound with moments on an open d shell can be several times too narrow.", "The ground state leaves out spin–orbit coupling, which is strong on Ru, and can change or remove the moments, and with them the order and any gap."], "on_the_method": {"known_error": "We have no test on magnets or on bands as narrow as its electrons' and holes', whose masses depend strongly on the functional, and whose real carriers often hop as small polarons."}}, "run_times": {"this_property": ["r²SCAN single point with band energies, 8 runs (60 atoms, 48 k-points, spin-polarised): from 31 s (bands at 1 k-point) to 4.8 min (bands at 160 k-points) on 16 vCPUs (AMD EPYC), summing to 25 min.", "BoltzTraP2, band interpolation and Boltzmann transport (60 atoms, 24 bands, 166 irreducible k-points): 4 s on 4 vCPUs (AMD EPYC).", "Together these used 6.7 vCPU-hours."]}}